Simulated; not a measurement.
{"step": "Si2H6* + F* → SiH3SiH2* + HF*", "face": "C54-TiSi₂(111)", "about": "Part of a network of reactions for the thermal atomic layer deposition of TiSi2 on itself. The slab was cut from the crystal at rev-vdW-DF2's lattice (a = 4.805, b = 8.267, c = 8.541 Å), and is 6.9 Å thick, with its lowest 42% of atoms held and Si outermost. In rev-vdW-DF2 it had the lowest surface energy of 26 endings of 9 low-index faces that aren't polar, each in its smallest cell, at chemical potentials midway between those of the film's equilibria with its two neighbouring solids. In rev-vdW-DF2's tests of this slab with Cl, CO and an adatom, a finer k-mesh than the energies' moved an energy of adsorption by up to 0.01 eV (1.1%), a wider cell (where the site was the same) by 0.006 eV (0.5%), and more held layers by 0.04 eV (3.5%), where the percentages are of those energies' mean size. The film is taken to be this form of the crystal, though it may grow in another, or be amorphous.", "method": "Plane-wave PAW DFT in our DFT code. rev-vdW-DF2 made the structures and vibrations, from starts that learned potentials proposed, and r²SCAN+rVV10, optB88-vdW and RPBE are single points on those structures. optB88-vdW is close kin to rev-vdW-DF2, so their agreement shows little, and RPBE has no dispersion, so it binds large fragments too weakly. A star marks what is adsorbed. Each fragment is alone in its cell on a clean face, where a film that grows is crowded and rough. Energies are electronic, with no zero-point energy unless they say so. The slab is Ti24Si48, with its lowest 30 atoms held, in a cell of 1.36 nm² by 25 Å, with a dipole correction. Its k-mesh is 2×2 shifted for structures and 3×3 for energies, which are extrapolated from a Gaussian smearing of 0.2 eV. Each energy had a search for lower electronic states. rev-vdW-DF2's also tested for a magnet, and the other methods have spin only where it found one. Wavenumbers are with the slab held still, so by the reduced mass the stretch of a bond to one of its atoms is too low, by up to about half where that atom is much the lighter. Reactants and products are each at their lowest found, and apart, from runs that aren't among those timed here. For a metal complex that any cycle doses, a whole silane, H2, O2, O3 and N2O, that is only among the forms in which it lands from the gas. Atoms count as bonded within 1.22 times the sum of their covalent radii plus 0.1 Å, and hollows of different stacking aren't told apart.", "search": "The learned potential PET-MAD began 18 scans and 40 guesses with the bonds half made, and refined the lowest, which it also tried at 24 other places. Another learned potential climbed from 32 copies of the lowest tops. DFT tried 3 of the lowest paths, and a lower one may exist. Moves between sites and conformers are taken to be faster than the step. One calculator jumped between all these structures, which is the likely cause of any warning on its trajectory's energy.", "known_errors": ["Against 15 barriers of small molecules on Ru, Rh, Ir and NiAl, derived from measurements (three are those of functionals that match molecular beams, one of them RPBE), the mean absolute error was 0.41 eV (46% of the mean size) in rev-vdW-DF2, 0.50 (55%) in r²SCAN+rVV10, 0.35 (39%) in optB88-vdW and 0.16 (18%) in RPBE. On average rev-vdW-DF2 put the 7 from the gas 0.56 eV (77%) too low, the 5 splittings on the surface 0.29 eV (31%) too low and the 3 recombinations 0.28 eV (22%) too high. In rev-vdW-DF2, 29 differences between them of over 0.2 eV (0.87 on average) were 58% off, and 86% had the right sign. So rev-vdW-DF2 missed our pass mark (0.2 eV and 25%, with differences under 50% off and 85% right in sign). RPBE met it. Trends between faces are barely tested. No measured case had a halogen, a precursor or a large ligand, or was on Mo or a silicide.", "A random 162 steps were searched again on PET-MAD alone, about three times as hard and from another seed. In rev-vdW-DF2 its top was over 0.1 eV lower (about 14% of a typical barrier) in 24, and that much higher in 11. Only 10 of the lower ones were converged saddles that lead to the products, and those were at most 0.5 eV lower.", "As a test of the program alone, VASP made r²SCAN+rVV10 single points on the same structures for 1099 steps of smaller fragments without spin. Its barriers differed from our DFT code's by a mean 0.004 eV (0.6% of their mean size), and by at most 0.03."], "outcome": "The top is a saddle that was converged on DFT's forces, with a negative curvature along its mode. DFT relaxations from its two sides gave the structures before and after it. Those could stop at 0.05 eV/Å, so either may be a shelf and no true minimum.", "top_above_the_reactants_eV": {"rev-vdW-DF2": 1.66, "r²SCAN+rVV10": 1.8, "optB88-vdW": 1.71, "RPBE": 1.7, "range": "0.14 eV, 8% of their mean size (0.14 eV without RPBE)"}, "reaction_energy_eV": {"rev-vdW-DF2": 0.86, "r²SCAN+rVV10": 0.9, "optB88-vdW": 0.9, "RPBE": 0.73, "range": "0.17 eV, 20% of their mean size (0.04 eV without RPBE)", "signs": "agree"}, "rates": {"about": "By transition-state theory, at kT/h over the highest in free energy of the top and the two sides, with no tunnelling, diffusion or count of equivalent paths. Where two fragments meet, a constant is per site, and is to be multiplied by both coverages. The adsorbate's atoms vibrate harmonically on a rigid slab, with imaginary modes and those under 50 cm⁻¹ raised to that, which understates the entropy of what is loosely bound.", "°C": [200, 300, 400], "forward": {"rev-vdW-DF2_zero_point_change_to_the_top_eV": -0.08, "rev-vdW-DF2_prefactor_over_the_top_at_300_°C_per_s": "3.0e+12", "log10_rate_constant_per_s": {"rev-vdW-DF2": [-4.4, -1.4, 0.7], "r²SCAN+rVV10": [-5.9, -2.7, -0.4], "optB88-vdW": [-5.0, -1.9, 0.3], "RPBE": [-4.9, -1.8, 0.4], "range": [1.5, 1.3, 1.1], "range_without_RPBE": [1.5, 1.3, 1.1]}}, "backward": {"rev-vdW-DF2_zero_point_change_to_the_top_eV": -0.13, "rev-vdW-DF2_prefactor_over_the_top_at_300_°C_per_s": "1.8e+11", "log10_rate_constant_per_s": {"rev-vdW-DF2": [4.2, 5.4, 6.3], "r²SCAN+rVV10": [3.2, 4.5, 5.5], "optB88-vdW": [4.0, 5.3, 6.1], "RPBE": [2.4, 3.9, 5.0], "range": [1.8, 1.5, 1.3], "range_without_RPBE": [1.0, 0.9, 0.8]}}}, "in_rev-vdW-DF2": {"apart": {"Si2H6*": "Si to 1 Si and 1 Ti; H to 1 Si and 1 Ti", "F*": "F to 1 Si", "HF*": "no bond to the slab", "SiH3SiH2*": "Si to 1 Si and 1 Ti; H to 1 Ti"}, "along_the_path": {"before": {"eV_against_the_top_on_the_structures_mesh": -1.53, "parting_Si1–H2_Å": 1.49, "forming_H2–F9_Å": 3.48, "bonded": "H to 1 Ti; F to 1 Si"}, "top": {"eV_against_the_top_on_the_structures_mesh": 0.0, "parting_Si1–H2_Å": 1.9, "forming_H2–F9_Å": 1.19, "bonded": "Si to 1 Si and 1 Ti; H to 1 Ti; F to 1 Si"}, "after": {"eV_against_the_top_on_the_structures_mesh": -0.82, "parting_Si1–H2_Å": 3.47, "forming_H2–F9_Å": 0.95, "bonded": "Si to 1 Si and 1 Ti; H to 1 Ti"}}, "at_the_top": {"bonds_to_the_slab_Å": {"Si1–Si(s)": [2.44], "Si1–Ti(s)": [2.87], "H3–Ti(s)": [1.92], "F9–Si(s)": [1.97]}, "own_bonds_Å": {"Si1–H2": 1.9, "Si1–H3": 1.6, "Si1–H4": 1.5, "Si1–Si5": 2.36, "Si5–H6": 1.5, "Si5–H7": 1.49, "Si5–H8": 1.5, "H2–F9": 1.19}, "bader_charge_e": -0.66, "bader_charges_e": {"Si1": 0.97, "H2": 0.3, "H3": -0.61, "H4": -0.63, "Si5": 1.99, "H6": -0.64, "H7": -0.65, "H8": -0.64, "F9": -0.76}, "work_function_eV": {"clean": 4.68, "with_it": 4.68}, "d_band_centre_of_the_bonded_atoms_when_clean_eV": 1.13, "largest_move_of_a_slab_atom_Å": 0.18, "wavenumbers_cm-1": "1041i 47 60 91 116 147 162 187 290 380 406 418 468 484 581 686 721 833 899 906 933 1138 1521 2082 2131 2149 2161", "structure_Å": "Si1 0.00 0.00 1.66; H2 1.75 -0.73 1.69; H3 -1.24 0.77 1.00; H4 -0.81 -1.01 2.42; Si5 0.89 1.64 3.11; H6 -0.07 2.77 3.30; H7 2.18 2.17 2.58; H8 1.13 0.97 4.42; F9 2.89 -0.96 1.93; Ti(s) -1.03 0.76 -0.91; Si(s) 0.91 -0.80 -0.46; Si(s) 3.29 -0.91 0.01"}}, "run_times": ["a search for a fragment's poses with the learned potential PET-MAD (80 atoms): 400 s on 16 vCPUs (AMD EPYC).", "a search for a step's saddles with the learned potential PET-MAD (81 atoms): 1,540 s on 16 vCPUs (AMD EPYC).", "rev-vdW-DF2 search for a saddle and its ends in our DFT code, with the learned potential PET-MAD choosing the steps, 2 runs (81 atoms): 924 to 1,560 s each on 16 vCPUs (AMD EPYC).", "rev-vdW-DF2 relaxation of a slab in our DFT code (72 atoms): 25 s on 16 vCPUs (AMD EPYC).", "rev-vdW-DF2 single point on a slab in our DFT code, with a search for lower electronic states, 3 runs (72 to 81 atoms): 14 to 304 s each on 16 vCPUs (AMD EPYC).", "r²SCAN+rVV10 single point on a slab in our DFT code, with a search for lower electronic states, 2 runs (72 to 81 atoms): 85 to 144 s each on 16 vCPUs (AMD EPYC).", "optB88-vdW single point on a slab in our DFT code, with a search for lower electronic states, 2 runs (72 to 81 atoms): 27 to 56 s each on 16 vCPUs (AMD EPYC).", "RPBE single point on a slab in our DFT code, with a search for lower electronic states, 2 runs (72 to 81 atoms): 19 to 48 s each on 16 vCPUs (AMD EPYC).", "searches for saddles and their ends with a learned potential, and not DFT (81 atoms): 27 s on one shared H100.", "rev-vdW-DF2 force constants of an adsorbate by finite differences in our DFT code, 2 runs (81 atoms): 321 to 406 s each on 16 vCPUs (AMD EPYC)."]}